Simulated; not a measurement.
{"formula": "YAg2ScS4", "space_group": "P2/m", "property": "Bader charges", "method": {"name": "r²SCAN, with Bader's analysis of the density", "program": "our DFT code", "known_error": "In our tests on over 100 crystals, our DFT code's and VASP's mean charges of an element differed by 0.01 e in the median, and by about 0.3 e at most, in perchlorates, where our DFT code's match a calculation with all the electrons."}, "notes": ["A Bader charge is not an oxidation state: in a salt it's usually smaller, and in an alloy it also counts how the atoms share the space.", "Our own script averages the atoms' charges, and gives any maximum of the density on a bond between two like atoms of a non-metal or metalloid to those atoms.", "The remaining notes are on the crystal's structure and ground state.", "r²SCAN puts Cu's and Ag's filled d levels too high, so such a compound's gap is typically 0.6 to 1.1 eV too narrow, and can close."], "values": {"mean_charges_e": {"Ag": 0.52, "Y": 2.02, "Sc": 1.89, "S": -1.23}, "mean_basin_volumes_Å3": {"Ag": 18.8, "Y": 14.0, "Sc": 10.4, "S": 25.5}}, "structure": {"cell": {"a": 6.747, "b": 3.89, "c": 6.716, "beta": 111.45}, "sites": [["Ag", "1a", 0, 0, 0], ["Ag", "1e", 0.5, 0.5, 0], ["Y", "1f", 0, 0.5, 0.5], ["Sc", "1g", 0.5, 0, 0.5], ["S", "2m", 0.2641, 0, 0.7333], ["S", "2n", 0.2598, 0.5, 0.269]], "relaxed_in": "r²SCAN", "starting_structure": "a calculated one from the Alexandria database"}, "ground_state": {"method": "r²SCAN", "program": "our DFT code", "energy_above_hull_meV_per_atom": 45, "magnetic_order": "none"}, "run_times": {"this_property": ["Our DFT code, r²SCAN single point with Bader charges (8 atoms, 240 k-points): 12 s on 4 vCPUs (AMD EPYC)."]}}